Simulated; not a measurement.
{"formula": "AgCuCdSiSe4", "space_group": "I-4", "property": "quasiparticle band gap", "method": {"name": "G₀W₀ from r²SCAN with the DFT code's correction for the incomplete basis, without phonons or spin–orbit coupling, but for the values that name the coupling", "program": "The DFT code, with the basis correction from", "known_error": "In our tests on 40 compounds of Cu, G₀W₀ from r²SCAN with the basis correction and the self-energy's diagonal alone missed 26 measured band gaps by 0.3 eV on average (by 14% in the median) and by 0.8 at worst, and was too wide in 6 and too narrow in 20. It lay from 0.19 eV below to 0.78 eV above the 14 measured optical gaps, which excitons can lower, and differed from them by 7% in the median. Spin–orbit coupling was included in those tests."}, "notes": ["For the gap with spin–orbit coupling, each band edge is moved as the coupling moves it in r²SCAN."], "structure": {"cell": {"a": 5.832, "c": 11.269}, "sites": [["Ag", "2a", 0, 0, 0], ["Cu", "2b", 0, 0, 0.5], ["Cd", "2c", 0, 0.5, 0.25], ["Si", "2d", 0, 0.5, 0.75], ["Se", "8g", 0.2054, 0.2622, 0.6265]], "relaxed_in": "r²SCAN", "starting_structure": "a calculated one from the Open Quantum Materials Database"}, "values": {"band_gap_eV": 1.43, "gap_type": "direct", "valence_top_at": "Γ", "conduction_bottom_at": "Γ", "least_direct_gap_eV": 1.43, "numerical_error_eV": 0.26, "quasiparticle_weight_at_valence_top": 0.71, "quasiparticle_weight_at_conduction_bottom": 0.77, "gap_between_the_same_states_in_r²SCAN_eV": 0.66, "gap_between_the_same_states_with_bare_exchange_eV": 8.5, "band_gap_with_spin_orbit_eV": 1.39, "least_direct_gap_with_spin_orbit_eV": 1.39}, "ground_state": {"method": "r²SCAN", "program": "dft", "energy_above_hull_meV_per_atom": 12, "band_gap_eV": 0.66, "magnetic_order": "none"}, "notes_on_the_results": {"notes": ["On 64 k-points, with the screening and the empty bands cut off at 100 eV, G₀W₀'s gap is an unconverged 1.01 eV between the final edge states. Extrapolating the mesh, from 32 and 64 points, changes that by +0.07 eV. The DFT code's own correction for the incomplete basis, taken from two further runs on that finer mesh, one without it and one with it and with the program's own choice of bands and screening cutoff, changes it by +0.36 eV. The numerical error is about ±0.26 eV, mostly from the basis. The basis's share of that error isn't measured for this crystal, but is taken as 40% of the correction, and at least 0.25 eV.", "The compact d levels of Ag and Cu converge very slowly with the basis in GW, so where they form a band edge, the gap rests on the DFT code's correction for that basis, and may be off by a few tenths of an eV.", "As is usual, this G₀W₀ takes only the self-energy's diagonal, and linearises the quasiparticle equation. The weights Z are from the runs without the basis correction.", "The DFT code gives the quasiparticle levels and their correction for the basis, and our own scripts extrapolate them in k-points and interpolate them onto a denser mesh of k-points."]}, "run_times": {"this_property": ["G₀W₀@r²SCAN quasiparticle energies with their ground state (8 atoms, 32 k-points, 498 bands, 100 eV screening cutoff): 44 s on 4 vCPUs (AMD EPYC).", "G₀W₀@r²SCAN quasiparticle energies with their ground state (8 atoms, 4×4×4 k-mesh, 498 bands, 100 eV screening cutoff): 25 s on 16 vCPUs (AMD EPYC).", "r²SCAN single point with band energies (8 atoms, 128 k-points, bands at 11 k-points): 16 s on 4 vCPUs (AMD EPYC).", "G₀W₀@r²SCAN quasiparticle energies without the basis correction, with their ground state (8 atoms, 4×4×4 k-mesh, 498 bands, 100 eV screening cutoff): 4.9 min on 4 vCPUs (Intel Xeon).", "G₀W₀@r²SCAN quasiparticle energies with the basis correction, with their ground state (8 atoms, 4×4×4 k-mesh, 322 bands, 100 eV screening cutoff): 4.2 min on 4 vCPUs (Intel Xeon).", "r²SCAN+SOC single point with band energies (8 atoms, 75 k-points, with a search for the band edges over many further k-points): 16 s on 16 vCPUs (AMD EPYC).", "Together these used 51 vCPU-minutes."]}}